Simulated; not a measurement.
{"formula": "Zr3Cu2Al7", "space_group": "R-3m", "property": "electric field gradients and quadrupole couplings", "method": {"name": "r²SCAN", "program": "dft", "known_error": "In our tests on 74 crystals, 83 quadrupole couplings of various elements lay typically 10% from the measured ones, and within 25% four times in five, though small ones can be far off."}, "notes": ["The gradients are for atoms at rest. Vzz is the tensor's principal value of largest size. A coupling is the size of eQVzz/h, for the isotope's tabulated quadrupole moment Q (Stone, IAEA, INDC(NDS)-0833, 2021). A site's number counts its element's sites in the structure's order."], "caution": "Some of these results are doubtful; see the notes after them.", "values": {"sites": {"Zr1": {"Vzz_1e21_V_per_m2": -2.06, "asymmetry": 0.0, "isotope": "91Zr", "quadrupole_coupling_size_MHz": 8.77, "highest_NQR_line_MHz": 2.63}, "Zr2": {"Vzz_1e21_V_per_m2": 1.69, "asymmetry": 0.0, "isotope": "91Zr", "quadrupole_coupling_size_MHz": 7.18, "highest_NQR_line_MHz": 2.16}, "Cu": {"Vzz_1e21_V_per_m2": 0.18, "asymmetry": 0.0, "Vzz_axis": "along c", "isotope": "63Cu", "quadrupole_coupling_size_MHz": 0.975, "highest_NQR_line_MHz": 0.488}, "Al1": {"Vzz_1e21_V_per_m2": 0.47, "asymmetry": 0.0, "isotope": "27Al", "quadrupole_coupling_size_MHz": 1.66, "highest_NQR_line_MHz": 0.497}, "Al2": {"Vzz_1e21_V_per_m2": -0.42, "asymmetry": 0.66, "isotope": "27Al", "quadrupole_coupling_size_MHz": 1.48, "highest_NQR_line_MHz": 0.414}}}, "structure": {"cell": {"a": 5.283, "c": 24.412}, "sites": [["Zr", "3a", 0, 0, 0], ["Zr", "6c", 0, 0, 0.1428], ["Cu", "6c", 0, 0, 0.3344], ["Al", "3b", 0, 0, 0.5], ["Al", "18h", 0.1639, 0.8361, 0.2534]], "relaxed_in": "r²SCAN", "starting_structure": "a calculated one from the Alexandria database"}, "ground_state": {"method": "r²SCAN", "program": "dft", "energy_above_hull_meV_per_atom": 39, "magnetic_order": "none"}, "notes_on_the_results": {"notes": ["At Cu, a coarser mesh of k-points changes the gradient by 8%.", "By Löwdin's projections, Cu's d orbitals hold 9.71 electrons, and dxy + dx²−y² − (dxz + dyz)/2 − dz² is +0.04, with z along the axis of Vzz. These counts move charge from anions to cations, so they compare only between sites with like neighbours, and to about 0.03 electron. A positive imbalance makes Vzz more positive, but uneven p orbitals, which aren't counted, often outweigh it.", "At Zr1, Zr2, Al1 and Al2, a coarser mesh of k-points may change the gradient by up to a quarter, or by 0.04 × 10²¹ V/m² where it is small."]}, "run_times": {"this_property": ["r²SCAN single point with electric field gradients (12 atoms, 1,323 k-points): 9 s on 16 vCPUs (AMD EPYC).", "r²SCAN single point with electric field gradients (12 atoms, 500 k-points): 14 s on 4 vCPUs (AMD EPYC).", "r²SCAN single point (12 atoms, 500 k-points): 20 s on 4 vCPUs (AMD EPYC).", "Together these used 4.7 vCPU-minutes."]}}